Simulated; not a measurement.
{"formula": "Sc4V2Zn3C3", "space_group": "C2/c", "property": "Bader charges", "method": {"name": "r²SCAN, with Bader's analysis of the density", "program": "our DFT code", "known_error": "In our tests on over 100 crystals, our DFT code's and VASP's mean charges of an element differed by 0.01 e in the median, and by about 0.3 e at most, in perchlorates, where our DFT code's match a calculation with all the electrons."}, "notes": ["Sites are numbered by element in the order of the structure's list, and are given only where an element's atoms differ by 0.05 e or more.", "A Bader charge is not an oxidation state: in a salt it's usually smaller, and in an alloy it also counts how the atoms share the space.", "Our own script averages the atoms' charges, and gives any maximum of the density on a bond between two like atoms of a non-metal or metalloid to those atoms.", "Electrons between the atoms, as in an electride, count as an atom's unless the density has a maximum there."], "values": {"mean_charges_e": {"Sc": 1.6, "V": 1.22, "Zn": -0.95, "C": -1.99}, "charges_of_unlike_sites_e": {"Zn1": -1.0, "Zn2": -0.92}, "mean_basin_volumes_Å3": {"Sc": 10.9, "V": 10.5, "Zn": 22.9, "C": 14.8}}, "structure": {"cell": {"a": 9.565, "b": 5.528, "c": 13.874, "beta": 104.52}, "sites": [["Sc", "8f", 0.1196, 0.0697, 0.0989], ["Sc", "8f", 0.2071, 0.0899, 0.4013], ["V", "8f", 0.0656, 0.4095, 0.9316], ["Zn", "4e", 0, 0.8429, 0.25], ["Zn", "8f", 0.1278, 0.4534, 0.2478], ["C", "4c", 0.25, 0.25, 0], ["C", "8f", 0.0748, 0.2754, 0.5003]], "relaxed_in": "r²SCAN", "starting_structure": "a calculated one from the Open Quantum Materials Database"}, "ground_state": {"method": "r²SCAN", "program": "our DFT code", "energy_above_hull_meV_per_atom": 92, "magnetic_order": "none"}, "run_times": {"this_property": ["Our DFT code, r²SCAN single point with Bader charges (24 atoms, 300 k-points): 79 s on 16 vCPUs (Intel Xeon)."]}}